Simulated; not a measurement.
{"material": "amorphous Nb₀.₇Ga₀.₃O₂.₂ on 4H-SiC", "family": "amorphous insulators on GaN and silicon carbide", "design": {"channel": "4H-SiC", "host": "Nb", "guest": "Ga", "share": 0.3, "nitrogen": 0}, "what": "one cell of amorphous Nb₀.₇Ga₀.₃O₂.₂", "formula": "Ga9Nb21O66", "method": "Quenched from the melt with the learned potential PET-MAD, which also gave the vibrations, and relaxed with its cell in r²SCAN (our DFT code). The gap with vibrations is from one snapshot, so its difference from the gap at rest is noisy. A gap is at Γ. It passes over one filled level for every 20 anions, and up to as many empty ones that are spread over fewer than ten atoms. Our DFT code is version 0.2.0, and VASP is version 6.6.1, in our patched build r10. PET-MAD gives forces in two ways, as the gradient of its energy and by a quicker direct prediction, which needn't agree with it. This cell was quenched with the gradient, and the glasses in the method's own check against measurements with the direct forces. The optical permittivity is from r²SCAN in VASP.", "check_against_measurements": {"summary": "Barriers for holes were compared with 18 photoemission values from three groups, mostly of simple oxides on GaN. A change of insulator within one group's values was 0.63 eV off, against 1.03 eV for predicting no change, but among the metal oxides alone it was hardly better than predicting no change. Barriers for electrons failed the same check (1.6 eV off, no better than no change), and oxynitrides, the interface's own dipole and the other properties are unchecked.", "properties": {"barrier for holes": {"bar": "missed, with an error in a change of 0.63 eV, where 0.5 was allowed and predicting no change gives 1.03", "least_change_taken_as_resolved": "0.65 eV"}}, "failed": {"barrier for electrons": "an error in a change of 1.63 eV, against a bar of 0.50 and 1.60 for predicting no change"}}, "known_limit": "Against 12 measured cases on GaN and SiC, ten of this method's conduction edges were within about 0.8 eV, as often high as low. MgO's was about 3 eV too low, and that of an oxide of Al and Ti 1.5 eV too high. So a change in the barrier for electrons between insulators was no better than predicting none.", "caveats": ["By our own rule, a cell is partly crystallised if its cations' strongest Bragg peak is over half a perfect crystal's. Glassy ones have 0.15 to 0.4 of it, and some lie between.", "The hybrid's gaps of these glasses can miss those of real films by about 2 eV either way. Silica's is 9.9 eV against a measured 8.9 (Afanas'ev and Stesmans, 2000), and MgO's barriers on GaN are 2.3 eV for holes and 0.1 for electrons, against a measured 1.2 and 2.8 (Supardan and colleagues, 2019)."], "quench_ps": 14.1, "partly_crystallised": false, "density_g_cm3": 3.941, "optical_permittivity_zz": 3.66, "gap_ev": {"r2scan": 3.7, "hse06": 4.765, "dielectric_dependent_pbe0": 5.755, "dielectric_dependent_pbe0_with_vibrations": 5.463}, "cations": {"Ga": {"anions_around": 4.111, "median_bond_angstrom": 1.838}, "Nb": {"anions_around": 5.286, "median_bond_angstrom": 1.92}}, "largest_force_left_ev_angstrom": 0.04, "structure_from_learned_potential": {"lattice_angstrom": [[11.604, 0.0, 0.0], [0.0, 11.604, 0.0], [0.0, 0.0, 11.604]], "sites_fractional": [["Ga", 0.2778, 0.7829, 0.3912], ["O", 0.2538, 0.8833, 0.6574], ["O", 0.6165, 0.2409, 0.4332], ["O", 0.0583, 0.1113, 0.061], ["Nb", 0.1751, 0.7733, 0.1383], ["Nb", 0.7556, 0.0132, 0.5238], ["Nb", 0.6241, 0.9624, 0.7778], ["Nb", 0.9967, 0.8453, 0.3916], ["O", 0.3428, 0.5313, 0.9492], ["O", 0.6747, 0.5456, 0.7665], ["O", 0.5632, 0.0458, 0.0732], ["Nb", 0.3998, 0.6804, 0.9527], ["O", 0.5302, 0.0783, 0.845], ["O", 0.4725, 0.0727, 0.3502], ["O", 0.6512, 0.8947, 0.9118], ["Nb", 0.7236, 0.525, 0.6174], ["Nb", 0.617, 0.2761, 0.6058], ["O", 0.4559, 0.33, 0.2708], ["Ga", 0.5086, 0.9215, 0.3848], ["O", 0.6545, 0.1008, 0.629], ["O", 0.1492, 0.5614, 0.5918], ["O", 0.7722, 0.9298, 0.7044], ["O", 0.3152, 0.6386, 0.3413], ["O", 0.057, 0.1839, 0.2961], ["O", 0.3806, 0.6446, 0.5897], ["Ga", 0.767, 0.2451, 0.3376], ["O", 0.5562, 0.6649, 0.9521], ["O", 0.5336, 0.2954, 0.7409], ["Nb", 0.1328, 0.1744, 0.4372], ["Ga", 0.2147, 0.482, 0.0305], ["Ga", 0.2978, 0.5098, 0.568], ["O", 0.0379, 0.5334, 0.8306], ["O", 0.9002, 0.9024, 0.52], ["O", 0.3115, 0.4147, 0.6937], ["Ga", 0.0356, 0.3643, 0.8762], ["Ga", 0.1869, 0.0405, 0.0029], ["O", 0.5006, 0.5305, 0.2003], ["Nb", 0.3628, 0.4957, 0.288], ["O", 0.0741, 0.2925, 0.5243], ["O", 0.3267, 0.0923, 0.0579], ["Nb", 0.9452, 0.5695, 0.0], ["O", 0.4335, 0.8475, 0.0072], ["O", 0.5243, 0.8624, 0.6952], ["O", 0.8865, 0.1298, 0.5919], ["O", 0.252, 0.455, 0.184], ["O", 0.8969, 0.9373, 0.1375], ["Nb", 0.5631, 0.8872, 0.0869], ["O", 0.2141, 0.0341, 0.8497], ["O", 0.0219, 0.9786, 0.3197], ["O", 0.3533, 0.7349, 0.8053], ["O", 0.2466, 0.8553, 0.254], ["O", 0.1526, 0.8854, 0.0328], ["Nb", 0.9156, 0.2815, 0.5966], ["O", 0.4427, 0.2318, 0.5619], ["Nb", 0.5872, 0.4008, 0.1426], ["Nb", 0.4503, 0.2216, 0.3922], ["O", 0.8336, 0.6464, 0.9133], ["O", 0.7027, 0.794, 0.1186], ["O", 0.519, 0.2794, 0.0505], ["O", 0.9743, 0.7331, 0.6873], ["O", 0.6028, 0.435, 0.5525], ["O", 0.9246, 0.4154, 0.9882], ["O", 0.8456, 0.1841, 0.1981], ["O", 0.1294, 0.7834, 0.4542], ["O", 0.5183, 0.8653, 0.2388], ["Nb", 0.4551, 0.148, 0.9834], ["O", 0.8525, 0.3177, 0.4477], ["Nb", 0.8497, 0.7863, 0.1795], ["Ga", 0.9192, 0.8788, 0.6799], ["Nb", 0.172, 0.0192, 0.6974], ["O", 0.1034, 0.6109, 0.0456], ["Nb", 0.3667, 0.2704, 0.7167], ["O", 0.3617, 0.2326, 0.8732], ["O", 0.8998, 0.4964, 0.6141], ["O", 0.344, 0.4326, 0.4399], ["Nb", 0.0194, 0.582, 0.6787], ["O", 0.3078, 0.6904, 0.0949], ["O", 0.1605, 0.3552, 0.9618], ["Nb", 0.9662, 0.0877, 0.1892], ["O", 0.3952, 0.8491, 0.4747], ["O", 0.125, 0.0412, 0.5259], ["O", 0.8798, 0.6276, 0.1367], ["O", 0.6702, 0.473, 0.0279], ["O", 0.7792, 0.0881, 0.3899], ["O", 0.639, 0.9184, 0.4726], ["Ga", 0.6862, 0.5837, 0.916], ["O", 0.9901, 0.2992, 0.7464], ["O", 0.0232, 0.9786, 0.736], ["Nb", 0.3851, 0.7884, 0.6528], ["O", 0.2477, 0.1669, 0.6681], ["O", 0.8411, 0.7891, 0.3369], ["O", 0.6963, 0.3532, 0.2412], ["O", 0.7616, 0.3234, 0.6646], ["O", 0.7206, 0.6583, 0.552], ["O", 0.2825, 0.2028, 0.3958], ["O", 0.0318, 0.7646, 0.2323]]}, "structure_after_r2scan": {"lattice_angstrom": [[11.825, 0.123, 0.194], [0.123, 11.301, -0.388], [0.194, -0.388, 11.478]], "sites_fractional": [["Ga", 0.2767, 0.7715, 0.3984], ["O", 0.2515, 0.8633, 0.6526], ["O", 0.6012, 0.2494, 0.4313], ["O", 0.0669, 0.1359, 0.0381], ["Nb", 0.179, 0.7835, 0.1445], ["Nb", 0.7572, 0.9959, 0.501], ["Nb", 0.624, 0.9463, 0.7674], ["Nb", 0.0274, 0.8816, 0.4052], ["O", 0.3544, 0.5306, 0.9461], ["O", 0.6531, 0.5548, 0.7924], ["O", 0.56, 0.0385, 0.0684], ["Nb", 0.4117, 0.6829, 0.9563], ["O", 0.5439, 0.0762, 0.8403], ["O", 0.4789, 0.0612, 0.3509], ["O", 0.6444, 0.8703, 0.895], ["Nb", 0.7138, 0.5255, 0.6414], ["Nb", 0.6085, 0.2701, 0.6076], ["O", 0.45, 0.3115, 0.2611], ["Ga", 0.5093, 0.905, 0.379], ["O", 0.6511, 0.0966, 0.604], ["O", 0.1325, 0.5485, 0.5921], ["O", 0.7726, 0.9361, 0.6983], ["O", 0.2978, 0.6206, 0.3368], ["O", 0.085, 0.2194, 0.2735], ["O", 0.3652, 0.6282, 0.5746], ["Ga", 0.7579, 0.2495, 0.3421], ["O", 0.565, 0.6826, 0.001], ["O", 0.5181, 0.2999, 0.7432], ["Nb", 0.1268, 0.1537, 0.4145], ["Ga", 0.2216, 0.4829, 0.0166], ["Ga", 0.2796, 0.4933, 0.5655], ["O", 0.0372, 0.5352, 0.8375], ["O", 0.9124, 0.8943, 0.5281], ["O", 0.2976, 0.4133, 0.698], ["Ga", 0.0359, 0.3605, 0.8749], ["Ga", 0.1975, 0.0512, 0.998], ["O", 0.4891, 0.524, 0.2074], ["Nb", 0.3511, 0.4728, 0.2806], ["O", 0.0618, 0.265, 0.5202], ["O", 0.3295, 0.1021, 0.0605], ["Nb", 0.9527, 0.5768, 0.0121], ["O", 0.4258, 0.8558, 0.9986], ["O", 0.5219, 0.8574, 0.6754], ["O", 0.8751, 0.1208, 0.5796], ["O", 0.254, 0.4375, 0.1646], ["O", 0.9265, 0.9594, 0.1242], ["Nb", 0.5639, 0.8745, 0.0766], ["O", 0.2225, 0.0154, 0.843], ["O", 0.0331, 0.0257, 0.319], ["O", 0.3771, 0.7222, 0.8012], ["O", 0.2443, 0.8597, 0.2733], ["O", 0.163, 0.9006, 0.0481], ["Nb", 0.9034, 0.2752, 0.5987], ["O", 0.4334, 0.2229, 0.5645], ["Nb", 0.5883, 0.3996, 0.1449], ["Nb", 0.4421, 0.2147, 0.3913], ["O", 0.8382, 0.6406, 0.9228], ["O", 0.7228, 0.8316, 0.1185], ["O", 0.5265, 0.2829, 0.0361], ["O", 0.9733, 0.7428, 0.7105], ["O", 0.5994, 0.4382, 0.5675], ["O", 0.9409, 0.4172, 0.0066], ["O", 0.8578, 0.2032, 0.205], ["O", 0.1278, 0.7731, 0.4584], ["O", 0.5153, 0.8472, 0.2262], ["Nb", 0.4599, 0.1438, 0.9815], ["O", 0.8412, 0.322, 0.4564], ["Nb", 0.8631, 0.8267, 0.1849], ["Ga", 0.9208, 0.891, 0.6883], ["Nb", 0.172, 0.0118, 0.694], ["O", 0.1117, 0.619, 0.0503], ["Nb", 0.3575, 0.2669, 0.7187], ["O", 0.3609, 0.2123, 0.8687], ["O", 0.8878, 0.496, 0.6358], ["O", 0.329, 0.4065, 0.4331], ["Nb", 0.0093, 0.5842, 0.6896], ["O", 0.3127, 0.699, 0.0941], ["O", 0.1727, 0.3567, 0.9309], ["Nb", 0.9866, 0.1186, 0.1786], ["O", 0.4003, 0.834, 0.4703], ["O", 0.1195, 0.0056, 0.506], ["O", 0.8904, 0.6546, 0.1477], ["O", 0.6779, 0.4777, 0.0433], ["O", 0.7619, 0.0893, 0.3806], ["O", 0.6409, 0.8981, 0.4567], ["Ga", 0.6913, 0.5937, 0.94], ["O", 0.9755, 0.2949, 0.7484], ["O", 0.0218, 0.999, 0.7375], ["Nb", 0.3861, 0.774, 0.6477], ["O", 0.2394, 0.1567, 0.6646], ["O", 0.8512, 0.8684, 0.3402], ["O", 0.6868, 0.3533, 0.2486], ["O", 0.7483, 0.3165, 0.6729], ["O", 0.714, 0.6621, 0.5827], ["O", 0.2795, 0.1706, 0.398], ["O", 0.0368, 0.7917, 0.244]]}, "run_times": ["r²SCAN and HSE06 on the channel's crystal in our DFT code (8 atoms): 8 s on 16 vCPUs (Intel Xeon).", "melt and quench of the insulator on the channel with PET-MAD, 10 runs (276 atoms): 643 to 1,804 s each on 16 vCPUs (AMD EPYC, Intel Xeon).", "r²SCAN relaxation of the stack in our DFT code, 10 runs (372 atoms): 258 to 443 s each on 16 vCPUs (AMD EPYC, Intel Xeon).", "melt, quench and vibrations of the glass with PET-MAD, on its energy's gradient, 6 runs (96 atoms): 2,752 to 3,851 s each on 4 vCPUs (AMD EPYC).", "r²SCAN relaxation of the glass in our DFT code, 6 runs (96 atoms): 265 to 511 s each on 16 vCPUs (AMD EPYC, Intel Xeon).", "levels of the glass in our DFT code, once with HSE06 and twice with dielectric-dependent PBE0, 6 runs (96 atoms): 219 to 390 s each on 16 vCPUs (AMD EPYC, Intel Xeon)."]}